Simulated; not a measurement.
{"formula": "Hf2Ni3IrSi4", "space_group": "P-4m2", "property": "optical response and colour of a metal", "method": {"name": "r²SCAN", "program": "dft", "known_error": "In our tests on 21 metals, its reflectance near 633 nm missed the measured one by 4 percentage points in the median, but by 19 to 28 in copper, TiN and AuAl₂, and in an earlier test by 38 in VN."}, "notes": ["The spectrum is that of independent particles, without local fields or spin–orbit coupling. The free electrons' damping isn't calculated, but taken as 0.1 eV. The transitions between bands are smeared by 0.1 eV, and their lifetimes, which would smooth peaks and dips, are left out.", "A reflectance is a flat surface's at normal incidence, and the colour is that of its mirror reflection in daylight. They and ε are means over polarisations. The film is free-standing and has that mean ε, and the sunlight is AM1.5G. The sphere is far smaller than the wavelength, and a value for a range is a mean over photon energy.", "The lowest plasmon is taken as the first energy at which ε₁ rises through zero with an ε₂ under 2, or under 5 if that zero is sharp. The strongest peak of energy loss can lie far higher. Over 8 eV ε₁ often grazes zero, so the plasmon can be many eV wide, and another zero could have counted. Its energy hasn't been tested against measurement."], "values": {"unscreened_plasma_energy_of_free_electrons_eV": 3.51, "least_unscreened_plasma_energy_over_polarisations_eV": 3.42, "polarisation_of_plasmon_and_onset": "none, as they are those of the mean ε", "lowest_plasmon_eV": 20.29, "interband_onset_eV": null, "reflectance_percent": {"450 nm": 49, "550 nm": 48, "633 nm": 48, "650 nm": 48}, "permittivity_at_633_nm": {"ε1": 8.3, "ε2": 19}, "interband_ε2": {"0.5 eV": 43, "0.75 eV": 31, "1 eV": 26, "1.25 eV": 22, "1.5 eV": 19, "2 eV": 18, "3 eV": 16, "5 eV": 8.8}, "colour_CIELAB": {"L*": 75, "a*": -1, "b*": -1, "C*": 1}, "sunlight_absorbed_by_an_opaque_piece_percent": 48, "daylight_through_a_10_nm_film_percent": 23, "width_of_hyperbolic_range_eV": 0.0, "absorption_of_a_small_sphere_in_water_um2_per_um3": {"400 to 700 nm": 12, "700 to 1350 nm": 5.6}, "mean_interband_ε2_from_800_to_2500_nm": 27}, "structure": {"cell": {"a": 3.735, "c": 9.856}, "sites": [["Hf", "2g", 0, 0.5, 0.2496], ["Ni", "1a", 0, 0, 0], ["Ni", "2g", 0, 0.5, 0.6325], ["Ir", "1b", 0.5, 0.5, 0], ["Si", "1c", 0.5, 0.5, 0.5], ["Si", "1d", 0, 0, 0.5], ["Si", "2g", 0, 0.5, 0.8549]], "relaxed_in": "r²SCAN", "starting_structure": "a calculated one from the Alexandria database"}, "ground_state": {"method": "r²SCAN", "program": "dft", "energy_above_hull_meV_per_atom": 21, "magnetic_order": "none"}, "notes_on_the_results": {"notes": ["The free electrons' plasma energy is 3.51 eV (3.4 across c and 3.7 along c). The mean ε₁ first rises through zero at 1.01 eV, but with an ε₂ of 27 that is too damped to count as a plasmon. The lowest zero that is sharp, or has little loss, is the plasmon at 20.29 eV.", "The mean ε₂ of the transitions between bands is already over 1 at 0.3 eV, the lowest energy that is looked at, so no onset is given. A clear window, in which it stays under 1 just above the plasmon, is looked for only where the plasmon lies under 5 eV.", "At 633 nm, depending on the polarisation, it reflects 47% across c and 51% along c, a contrast of 4 points.", "The absorption of a small sphere of it in water has no strong, clear peak between 0.5 and 5 eV, but rises to 49 μm² per μm³ by 5 eV. The sphere's plasmon needs ε₁ near −3.5 and a small ε₂.", "From 0.79 eV to 1.34 eV, ε₁ is negative for one polarisation and positive for another, and that is the widest of several such stretches. But to count as hyperbolic it has to be larger in size than ε₂ in both, and no such range is 0.05 eV wide. Within that stretch it comes nearest at 1.20 eV, where ε is 8.1 + 21i across c and −4.6 + 26i along c."]}, "run_times": {"this_property": ["r²SCAN single point with independent-particle optics (10 atoms, 384 k-points, 192-point k-mesh for the optics, 144 bands, k·p interpolation between the k-points): 90 s on 4 vCPUs (AMD EPYC)."]}}